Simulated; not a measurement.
{"formula": "K2Sn2S5", "space_group": "C2/c", "property": "an insulator's gap by GW with its levels iterated, and r²SCAN's screening held", "method": {"name": "evGW₀, starting from the crystal as relaxed in r²SCAN+rVV10", "program": "VASP 6.6.1; our DFT code", "as_run": ["evGW₀, by VASP on top of our DFT code's G₀W₀, on the structure that r²SCAN+rVV10 relaxed in our DFT code, without spin–orbit coupling or phonons. The levels in G are iterated, while the orbitals and the screening stay r²SCAN's."], "by_quantity": ["band gap, least direct gap: evGW₀"], "in_general": "The quasiparticle levels are put back into the Green's function until they reproduce themselves, while the orbitals and the screening stay r²SCAN's. That suits s and p semiconductors, and fails where r²SCAN's bands are poor. Spin–orbit coupling and phonons are left out. On nine simple solids it missed measured gaps, with phonons' effect removed, by 0.1 eV on average and 0.4 at worst. Our DFT code calculates the first step and VASP the further cycles. Our own scripts extrapolate the first step in plane waves and k-points, add the cycles' change, and interpolate onto denser bands."}, "notes": ["evGW₀, by VASP on top of our DFT code's G₀W₀, on the structure that r²SCAN+rVV10 relaxed in our DFT code, without spin–orbit coupling or phonons. The levels in G are iterated, while the orbitals and the screening stay r²SCAN's."], "values": {"band_gap_by_evGW₀_in_eV": 2.97, "least_direct_gap_by_evGW₀_in_eV": 3.16}, "structure": {"cell": {"a": 11.04, "b": 7.705, "c": 11.628, "beta": 108.19}, "sites": [["K", "8f", 0.2219, 0.1653, 0.3177], ["Sn", "8f", 0.0934, 0.3419, 0.9416], ["S", "4e", 0, 0.8236, 0.25], ["S", "8f", 0.02, 0.3677, 0.1191], ["S", "8f", 0.1965, 0.0476, 0.0396]], "relaxed_in": "r²SCAN+rVV10", "starting_structure": "a calculated one from the Materials Project"}, "notes_on_the_results": {"notes": ["Band gap by evGW₀: 2.97 eV, indirect, from the zone-boundary point k = (1, 0, 0) to Γ. The least direct gap is 3.16 eV, at Γ. Here k is in the reciprocal axes of the conventional cell.", "Between the two edge states r²SCAN gives a gap of 1.90 eV, one step of GW from it gives 2.81 and evGW₀ gives 2.97.", "One step keeps only the share Z of the correction, 0.75 at the top and 0.79 at the bottom, and iterating the levels restores part of the rest.", "Convergence: the first step is our DFT code's, extrapolated in its k-mesh and basis, with a remainder that is fitted to higher cutoffs in small cells. What the cycles add to it is VASP's, on 4 k-points with the screening cut off at 100 eV. The numerical error is about ±0.09 eV, its largest part from the first step's extrapolations.", "Spin–orbit coupling changes r²SCAN's gap by under 0.02 eV, which isn't included."], "on_the_method": {"caveats": ["The numerical error is about ±0.09 eV, its largest part from the first step's extrapolations."], "uncertainty_of_the_calculation": {"band gap": "0.09 eV"}}}, "run_times": {"this_calculation": ["Our DFT code, G₀W₀@r²SCAN quasiparticle energies with their ground state, 3 runs (18 atoms): from 18 s (2 k-points, 1,143 bands, 100 eV screening cutoff) to 37 s (2 k-points, 1,240 bands, 105 eV screening cutoff) on 4 vCPUs (AMD EPYC), summing to 82 s.", "Our DFT code, G₀W₀@r²SCAN quasiparticle energies with their ground state, 2 runs (18 atoms): 26 s (15 k-points, 1,143 bands, 100 eV screening cutoff) and 29 s (2 k-points, 2,353 bands, 165 eV screening cutoff) on 16 vCPUs (AMD EPYC).", "Our DFT code, G₀W₀@r²SCAN quasiparticle energies with their ground state (18 atoms, 2 k-points, 4,564 bands, 260 eV screening cutoff): 72 s on 60 vCPUs (AMD EPYC).", "Our DFT code, r²SCAN+rVV10 single point with band energies (18 atoms, 24 k-points, bands at 5 k-points): 8 s on 4 vCPUs (AMD EPYC).", "Our DFT code, r²SCAN single point (18 atoms, 24 k-points): 9 s on 4 vCPUs (AMD EPYC).", "Our DFT code, r²SCAN single point (18 atoms, 96 k-points): 6 s on 16 vCPUs (AMD EPYC).", "Our DFT code, r²SCAN single point with band energies, 2 runs (18 atoms, 24 k-points): 8 s (bands at 18 k-points) and 9 s (bands at 51 k-points) on 16 vCPUs.", "Our DFT code, r²SCAN single point with band energies (18 atoms, 24 k-points, bands at 1 k-point): 7 s on 4 vCPUs (AMD EPYC).", "Our DFT code, r²SCAN+SOC single point with band energies (18 atoms, 24 k-points, with a search for the band edges over many further k-points): 18 s on 16 vCPUs (AMD EPYC)."]}}